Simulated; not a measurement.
{"formula": "Ba2CrO4", "space_group": "Pnma", "property": "shifts of the vibrations at Γ with pressure", "method": {"name": "harmonic modes at Γ, from force constants by displacements in r²SCAN+U, in cells with 2% less and more volume, with the shape and atoms relaxed, in the same magnetic order", "program": "The DFT code, with our own scripts for the modes and their slopes", "known_error": "We haven't tested a magnet's slopes against measurement, but in 14 insulators without moments, half of 62 measured slopes, all under 10 cm⁻¹ per GPa, were met within 0.4."}, "notes": ["A Grüneisen parameter is −d ln ν/d ln V, and a slope is that times the frequency over the bulk modulus, both at zero pressure and 0 K.", "A line whose frequency is imaginary or zero is given no shift.", "In our tests, two codes' Grüneisen parameters differed by up to 0.15 for lines above 170 cm⁻¹, and mostly by up to 0.4 for those from 90 to 150, and none under 90 was compared. For a line near 90 cm⁻¹ that pressure softens fast, they were −5.9 and −4.4.", "Polar modes are taken at their transverse frequencies.", "The magnetic order lowers the symmetry, and so splits some lines. Their means are given.", "A negative frequency is an imaginary one.", "Wavevectors q are in the reciprocal axes of the conventional cell.", "The remaining notes are on the crystal's structure and ground state.", "In our tests on oxides, the gap in r²SCAN with a U missed measured ones by 0.5 eV on average, and was about as often too wide as too narrow.", "r²SCAN+U can choose the wrong magnetic order, or give one to a crystal that really has none."], "caution": "Some of these results are doubtful; see the notes after them.", "values": {"highest_mode_slope_cm-1_per_GPa": 7.6, "highest_mode_gruneisen_parameter": 0.65, "least_gruneisen_parameter_of_modes_from_50_cm-1": -0.11, "modes": [{"frequency_cm-1": -9, "symmetry": "Au", "allowed_in": "neither Raman nor infrared", "gruneisen_parameter": null, "slope_cm-1_per_GPa": null, "kinetic_energy_and_motion": "Ba 48%, O 46%"}, {"frequency_cm-1": 52, "symmetry": "B1u", "allowed_in": "infrared", "gruneisen_parameter": 1.5, "slope_cm-1_per_GPa": 1.2, "kinetic_energy_and_motion": "Ba 72%, O 15%"}, {"frequency_cm-1": 54, "symmetry": "Ag", "allowed_in": "Raman", "gruneisen_parameter": 2.2, "slope_cm-1_per_GPa": 1.8, "kinetic_energy_and_motion": "Ba 71%, O 23%"}, {"frequency_cm-1": 56, "symmetry": "B3g", "allowed_in": "Raman", "gruneisen_parameter": 4.5, "slope_cm-1_per_GPa": 3.8, "kinetic_energy_and_motion": "Ba 65%, O 33%"}, {"frequency_cm-1": 60, "symmetry": "B1g", "allowed_in": "Raman", "gruneisen_parameter": 2.9, "slope_cm-1_per_GPa": 2.6, "kinetic_energy_and_motion": "Ba 87%"}, {"frequency_cm-1": 61, "symmetry": "B2u", "allowed_in": "infrared", "gruneisen_parameter": 5.0, "slope_cm-1_per_GPa": 4.6, "kinetic_energy_and_motion": "O 63%, Ba 36%"}, {"frequency_cm-1": 62, "symmetry": "B3u", "allowed_in": "infrared", "gruneisen_parameter": 1.6, "slope_cm-1_per_GPa": 1.5, "kinetic_energy_and_motion": "Ba 95%"}, {"frequency_cm-1": 62, "symmetry": "B2g", "allowed_in": "Raman", "gruneisen_parameter": 2.5, "slope_cm-1_per_GPa": 2.3, "kinetic_energy_and_motion": "Ba 91%"}, {"frequency_cm-1": 65, "symmetry": "Au", "allowed_in": "neither Raman nor infrared", "gruneisen_parameter": 2.8, "slope_cm-1_per_GPa": 2.8, "kinetic_energy_and_motion": "Ba 81%, O 18%"}, {"frequency_cm-1": 70, "symmetry": "B1g", "allowed_in": "Raman", "gruneisen_parameter": 2.9, "slope_cm-1_per_GPa": 3.1, "kinetic_energy_and_motion": "Ba 75%, O 17%"}, {"frequency_cm-1": 74, "symmetry": "B3g", "allowed_in": "Raman", "gruneisen_parameter": 3.6, "slope_cm-1_per_GPa": 4.1, "kinetic_energy_and_motion": "O 64%, Ba 36%; turns CrO₄ groups"}, {"frequency_cm-1": 87, "symmetry": "Ag", "allowed_in": "Raman", "gruneisen_parameter": 1.2, "slope_cm-1_per_GPa": 1.6, "kinetic_energy_and_motion": "Ba 92%"}, {"frequency_cm-1": 88, "symmetry": "B2u", "allowed_in": "infrared", "gruneisen_parameter": 3.5, "slope_cm-1_per_GPa": 4.7, "kinetic_energy_and_motion": "Ba 57%, O 34%"}, {"frequency_cm-1": 88, "symmetry": "B3g", "allowed_in": "Raman", "gruneisen_parameter": 1.7, "slope_cm-1_per_GPa": 2.3, "kinetic_energy_and_motion": "Ba 82%, O 15%"}, {"frequency_cm-1": 90, "symmetry": "Ag", "allowed_in": "Raman", "gruneisen_parameter": 1.5, "slope_cm-1_per_GPa": 2.1, "kinetic_energy_and_motion": "Ba 98%"}, {"frequency_cm-1": 91, "symmetry": "B2g", "allowed_in": "Raman", "gruneisen_parameter": 1.0, "slope_cm-1_per_GPa": 1.4, "kinetic_energy_and_motion": "Ba 91%"}, {"frequency_cm-1": 98, "symmetry": "Au", "allowed_in": "neither Raman nor infrared", "gruneisen_parameter": 2.2, "slope_cm-1_per_GPa": 3.3, "kinetic_energy_and_motion": "Ba 52%, O 39%"}, {"frequency_cm-1": 98, "symmetry": "Ag", "allowed_in": "Raman", "gruneisen_parameter": 0.8, "slope_cm-1_per_GPa": 1.2, "kinetic_energy_and_motion": "Ba 81%"}, {"frequency_cm-1": 99, "symmetry": "B1u", "allowed_in": "infrared", "gruneisen_parameter": 0.3, "slope_cm-1_per_GPa": 0.4, "kinetic_energy_and_motion": "Ba 78%"}, {"frequency_cm-1": 106, "symmetry": "B3u", "allowed_in": "infrared", "gruneisen_parameter": 1.8, "slope_cm-1_per_GPa": 2.9, "kinetic_energy_and_motion": "Ba 91%"}, {"frequency_cm-1": 110, "symmetry": "B3u", "allowed_in": "infrared", "gruneisen_parameter": 2.1, "slope_cm-1_per_GPa": 3.6, "kinetic_energy_and_motion": "Ba 98%"}, {"frequency_cm-1": 115, "symmetry": "B2g", "allowed_in": "Raman", "gruneisen_parameter": 0.9, "slope_cm-1_per_GPa": 1.5, "kinetic_energy_and_motion": "Ba 89%"}, {"frequency_cm-1": 120, "symmetry": "B2u", "allowed_in": "infrared", "gruneisen_parameter": 0.6, "slope_cm-1_per_GPa": 1.1, "kinetic_energy_and_motion": "O 85%; turns CrO₄ groups"}, {"frequency_cm-1": 124, "symmetry": "B1g", "allowed_in": "Raman", "gruneisen_parameter": 2.4, "slope_cm-1_per_GPa": 4.5, "kinetic_energy_and_motion": "O 88%; turns CrO₄ groups"}, {"frequency_cm-1": 132, "symmetry": "B1u", "allowed_in": "infrared", "gruneisen_parameter": 2.8, "slope_cm-1_per_GPa": 5.6, "kinetic_energy_and_motion": "O 75%, Ba 23%; turns CrO₄ groups"}, {"frequency_cm-1": 134, "symmetry": "Ag", "allowed_in": "Raman", "gruneisen_parameter": 1.7, "slope_cm-1_per_GPa": 3.5, "kinetic_energy_and_motion": "O 58%, Ba 34%"}, {"frequency_cm-1": 135, "symmetry": "Au", "allowed_in": "neither Raman nor infrared", "gruneisen_parameter": 1.9, "slope_cm-1_per_GPa": 3.9, "kinetic_energy_and_motion": "O 72%"}, {"frequency_cm-1": 135, "symmetry": "B1g", "allowed_in": "Raman", "gruneisen_parameter": 1.2, "slope_cm-1_per_GPa": 2.6, "kinetic_energy_and_motion": "O 58%, Cr 23%, Ba 19%; shifts CrO₄ groups"}, {"frequency_cm-1": 135, "symmetry": "B3g", "allowed_in": "Raman", "gruneisen_parameter": 1.4, "slope_cm-1_per_GPa": 2.7, "kinetic_energy_and_motion": "O 68%, Cr 26%; shifts CrO₄ groups"}, {"frequency_cm-1": 136, "symmetry": "B2g", "allowed_in": "Raman", "gruneisen_parameter": 1.7, "slope_cm-1_per_GPa": 3.5, "kinetic_energy_and_motion": "Ba 56%, O 33%"}, {"frequency_cm-1": 142, "symmetry": "B1u", "allowed_in": "infrared", "gruneisen_parameter": 2.1, "slope_cm-1_per_GPa": 4.6, "kinetic_energy_and_motion": "Ba 50%, O 36%"}, {"frequency_cm-1": 149, "symmetry": "B1u", "allowed_in": "infrared", "gruneisen_parameter": 1.2, "slope_cm-1_per_GPa": 2.8, "kinetic_energy_and_motion": "Ba 86%"}, {"frequency_cm-1": 152, "symmetry": "B2u", "allowed_in": "infrared", "gruneisen_parameter": 1.7, "slope_cm-1_per_GPa": 3.8, "kinetic_energy_and_motion": "O 73%, Ba 20%; turns CrO₄ groups"}, {"frequency_cm-1": 154, "symmetry": "B3u", "allowed_in": "infrared", "gruneisen_parameter": 2.0, "slope_cm-1_per_GPa": 4.6, "kinetic_energy_and_motion": "O 76%"}, {"frequency_cm-1": 157, "symmetry": "B2g", "allowed_in": "Raman", "gruneisen_parameter": 0.9, "slope_cm-1_per_GPa": 2.1, "kinetic_energy_and_motion": "O 67%, Ba 28%; turns CrO₄ groups"}, {"frequency_cm-1": 158, "symmetry": "B3g", "allowed_in": "Raman", "gruneisen_parameter": 1.2, "slope_cm-1_per_GPa": 2.8, "kinetic_energy_and_motion": "O 78%; turns CrO₄ groups"}, {"frequency_cm-1": 159, "symmetry": "Ag", "allowed_in": "Raman", "gruneisen_parameter": 1.8, "slope_cm-1_per_GPa": 4.4, "kinetic_energy_and_motion": "O 56%, Cr 36%; shifts CrO₄ groups"}, {"frequency_cm-1": 168, "symmetry": "Au", "allowed_in": "neither Raman nor infrared", "gruneisen_parameter": 0.7, "slope_cm-1_per_GPa": 1.8, "kinetic_energy_and_motion": "O 94%; turns CrO₄ groups"}, {"frequency_cm-1": 168, "symmetry": "B2g", "allowed_in": "Raman", "gruneisen_parameter": 1.9, "slope_cm-1_per_GPa": 4.7, "kinetic_energy_and_motion": "O 37%, Cr 32%, Ba 31%; shifts CrO₄ groups"}, {"frequency_cm-1": 173, "symmetry": "B3u", "allowed_in": "infrared", "gruneisen_parameter": 1.79, "slope_cm-1_per_GPa": 4.7, "kinetic_energy_and_motion": "O 58%, Cr 22%, Ba 19%"}, {"frequency_cm-1": 177, "symmetry": "B1g", "allowed_in": "Raman", "gruneisen_parameter": 0.81, "slope_cm-1_per_GPa": 2.2, "kinetic_energy_and_motion": "O 91%; turns CrO₄ groups"}, {"frequency_cm-1": 187, "symmetry": "Ag", "allowed_in": "Raman", "gruneisen_parameter": 1.92, "slope_cm-1_per_GPa": 5.4, "kinetic_energy_and_motion": "O 58%, Cr 29%; shifts CrO₄ groups"}, {"frequency_cm-1": 188, "symmetry": "B1u", "allowed_in": "infrared", "gruneisen_parameter": 1.63, "slope_cm-1_per_GPa": 4.6, "kinetic_energy_and_motion": "O 58%, Cr 24%, Ba 18%"}, {"frequency_cm-1": 196, "symmetry": "B3u", "allowed_in": "infrared", "gruneisen_parameter": 0.79, "slope_cm-1_per_GPa": 2.3, "kinetic_energy_and_motion": "Cr 54%, O 40%; shifts CrO₄ groups"}, {"frequency_cm-1": 206, "symmetry": "B2g", "allowed_in": "Raman", "gruneisen_parameter": 1.36, "slope_cm-1_per_GPa": 4.2, "kinetic_energy_and_motion": "O 50%, Cr 43%; shifts CrO₄ groups"}, {"frequency_cm-1": 249, "symmetry": "Au", "allowed_in": "neither Raman nor infrared", "gruneisen_parameter": 0.59, "slope_cm-1_per_GPa": 2.2, "kinetic_energy_and_motion": "O 99%; bends CrO₄ groups"}, {"frequency_cm-1": 255, "symmetry": "B2u", "allowed_in": "infrared", "gruneisen_parameter": 0.55, "slope_cm-1_per_GPa": 2.1, "kinetic_energy_and_motion": "O 100%; bends CrO₄ groups"}, {"frequency_cm-1": 262, "symmetry": "Ag", "allowed_in": "Raman", "gruneisen_parameter": 0.44, "slope_cm-1_per_GPa": 1.7, "kinetic_energy_and_motion": "O 91%; bends CrO₄ groups"}, {"frequency_cm-1": 271, "symmetry": "B1g", "allowed_in": "Raman", "gruneisen_parameter": 0.47, "slope_cm-1_per_GPa": 1.9, "kinetic_energy_and_motion": "O 96%; bends CrO₄ groups"}, {"frequency_cm-1": 281, "symmetry": "B3g", "allowed_in": "Raman", "gruneisen_parameter": 0.43, "slope_cm-1_per_GPa": 1.8, "kinetic_energy_and_motion": "O 98%; bends CrO₄ groups"}, {"frequency_cm-1": 281, "symmetry": "B2g", "allowed_in": "Raman", "gruneisen_parameter": 0.44, "slope_cm-1_per_GPa": 1.9, "kinetic_energy_and_motion": "O 90%; bends CrO₄ groups"}, {"frequency_cm-1": 284, "symmetry": "B3u", "allowed_in": "infrared", "gruneisen_parameter": 0.46, "slope_cm-1_per_GPa": 2.0, "kinetic_energy_and_motion": "O 98%; bends CrO₄ groups"}, {"frequency_cm-1": 291, "symmetry": "Au", "allowed_in": "neither Raman nor infrared", "gruneisen_parameter": -0.07, "slope_cm-1_per_GPa": -0.3, "kinetic_energy_and_motion": "O 61%, Cr 38%; bends CrO₄ groups"}, {"frequency_cm-1": 294, "symmetry": "B1u", "allowed_in": "infrared", "gruneisen_parameter": -0.04, "slope_cm-1_per_GPa": -0.2, "kinetic_energy_and_motion": "O 69%, Cr 30%; bends CrO₄ groups"}, {"frequency_cm-1": 294, "symmetry": "B2u", "allowed_in": "infrared", "gruneisen_parameter": -0.02, "slope_cm-1_per_GPa": -0.1, "kinetic_energy_and_motion": "O 58%, Cr 40%; bends CrO₄ groups"}, {"frequency_cm-1": 313, "symmetry": "Ag", "allowed_in": "Raman", "gruneisen_parameter": 0.05, "slope_cm-1_per_GPa": 0.2, "kinetic_energy_and_motion": "O 78%, Cr 21%; bends CrO₄ groups"}, {"frequency_cm-1": 316, "symmetry": "B1u", "allowed_in": "infrared", "gruneisen_parameter": 0.22, "slope_cm-1_per_GPa": 1.1, "kinetic_energy_and_motion": "O 74%, Cr 25%; bends CrO₄ groups"}, {"frequency_cm-1": 316, "symmetry": "B3u", "allowed_in": "infrared", "gruneisen_parameter": 0.1, "slope_cm-1_per_GPa": 0.5, "kinetic_energy_and_motion": "O 74%, Cr 24%; bends CrO₄ groups"}, {"frequency_cm-1": 318, "symmetry": "B3g", "allowed_in": "Raman", "gruneisen_parameter": -0.11, "slope_cm-1_per_GPa": -0.5, "kinetic_energy_and_motion": "O 72%, Cr 27%; bends CrO₄ groups"}, {"frequency_cm-1": 319, "symmetry": "B1g", "allowed_in": "Raman", "gruneisen_parameter": -0.06, "slope_cm-1_per_GPa": -0.3, "kinetic_energy_and_motion": "O 70%, Cr 26%; bends CrO₄ groups"}, {"frequency_cm-1": 321, "symmetry": "B2g", "allowed_in": "Raman", "gruneisen_parameter": 0.22, "slope_cm-1_per_GPa": 1.1, "kinetic_energy_and_motion": "O 83%; bends CrO₄ groups"}, {"frequency_cm-1": 344, "symmetry": "B3u", "allowed_in": "infrared", "gruneisen_parameter": 0.14, "slope_cm-1_per_GPa": 0.7, "kinetic_energy_and_motion": "O 78%, Cr 20%; bends CrO₄ groups"}, {"frequency_cm-1": 353, "symmetry": "B1u", "allowed_in": "infrared", "gruneisen_parameter": 0.46, "slope_cm-1_per_GPa": 2.5, "kinetic_energy_and_motion": "O 84%; bends CrO₄ groups"}, {"frequency_cm-1": 367, "symmetry": "Ag", "allowed_in": "Raman", "gruneisen_parameter": 0.3, "slope_cm-1_per_GPa": 1.7, "kinetic_energy_and_motion": "O 77%, Cr 20%; bends CrO₄ groups"}, {"frequency_cm-1": 379, "symmetry": "B2g", "allowed_in": "Raman", "gruneisen_parameter": 0.33, "slope_cm-1_per_GPa": 1.9, "kinetic_energy_and_motion": "O 83%; bends CrO₄ groups"}, {"frequency_cm-1": 646, "symmetry": "Ag", "allowed_in": "Raman", "gruneisen_parameter": 0.79, "slope_cm-1_per_GPa": 7.7, "kinetic_energy_and_motion": "O 74%, Cr 26%; stretches Cr–O antisymmetrically"}, {"frequency_cm-1": 657, "symmetry": "B2g", "allowed_in": "Raman", "gruneisen_parameter": 0.78, "slope_cm-1_per_GPa": 7.8, "kinetic_energy_and_motion": "O 74%, Cr 26%; stretches Cr–O antisymmetrically"}, {"frequency_cm-1": 661, "symmetry": "B1u", "allowed_in": "infrared", "gruneisen_parameter": 0.79, "slope_cm-1_per_GPa": 7.8, "kinetic_energy_and_motion": "O 76%, Cr 24%; stretches Cr–O antisymmetrically"}, {"frequency_cm-1": 683, "symmetry": "B1g", "allowed_in": "Raman", "gruneisen_parameter": 0.68, "slope_cm-1_per_GPa": 7.0, "kinetic_energy_and_motion": "O 71%, Cr 29%; stretches Cr–O antisymmetrically"}, {"frequency_cm-1": 684, "symmetry": "B2u", "allowed_in": "infrared", "gruneisen_parameter": 0.68, "slope_cm-1_per_GPa": 7.0, "kinetic_energy_and_motion": "O 71%, Cr 29%; stretches Cr–O antisymmetrically"}, {"frequency_cm-1": 684, "symmetry": "Au", "allowed_in": "neither Raman nor infrared", "gruneisen_parameter": 0.68, "slope_cm-1_per_GPa": 7.0, "kinetic_energy_and_motion": "O 71%, Cr 29%; stretches Cr–O antisymmetrically"}, {"frequency_cm-1": 687, "symmetry": "B3g", "allowed_in": "Raman", "gruneisen_parameter": 0.69, "slope_cm-1_per_GPa": 7.1, "kinetic_energy_and_motion": "O 71%, Cr 29%; stretches Cr–O antisymmetrically"}, {"frequency_cm-1": 701, "symmetry": "B3u", "allowed_in": "infrared", "gruneisen_parameter": 0.65, "slope_cm-1_per_GPa": 6.8, "kinetic_energy_and_motion": "O 73%, Cr 27%; stretches Cr–O antisymmetrically"}, {"frequency_cm-1": 708, "symmetry": "Ag", "allowed_in": "Raman", "gruneisen_parameter": 0.39, "slope_cm-1_per_GPa": 4.2, "kinetic_energy_and_motion": "O 71%, Cr 29%; stretches Cr–O antisymmetrically"}, {"frequency_cm-1": 730, "symmetry": "B2g", "allowed_in": "Raman", "gruneisen_parameter": 0.34, "slope_cm-1_per_GPa": 3.7, "kinetic_energy_and_motion": "O 75%, Cr 25%; stretches Cr–O antisymmetrically"}, {"frequency_cm-1": 731, "symmetry": "B1u", "allowed_in": "infrared", "gruneisen_parameter": 0.53, "slope_cm-1_per_GPa": 5.9, "kinetic_energy_and_motion": "O 72%, Cr 28%; stretches Cr–O antisymmetrically"}, {"frequency_cm-1": 732, "symmetry": "B3u", "allowed_in": "infrared", "gruneisen_parameter": 0.42, "slope_cm-1_per_GPa": 4.7, "kinetic_energy_and_motion": "O 82%, Cr 18%; stretches Cr–O antisymmetrically"}, {"frequency_cm-1": 770, "symmetry": "B1u", "allowed_in": "infrared", "gruneisen_parameter": 0.43, "slope_cm-1_per_GPa": 5.0, "kinetic_energy_and_motion": "O 99%; stretches Cr–O symmetrically"}, {"frequency_cm-1": 770, "symmetry": "Ag", "allowed_in": "Raman", "gruneisen_parameter": 0.57, "slope_cm-1_per_GPa": 6.6, "kinetic_energy_and_motion": "O 98%; stretches Cr–O symmetrically"}, {"frequency_cm-1": 777, "symmetry": "B3u", "allowed_in": "infrared", "gruneisen_parameter": 0.58, "slope_cm-1_per_GPa": 6.8, "kinetic_energy_and_motion": "O 93%; stretches Cr–O"}, {"frequency_cm-1": 777, "symmetry": "B2g", "allowed_in": "Raman", "gruneisen_parameter": 0.65, "slope_cm-1_per_GPa": 7.6, "kinetic_energy_and_motion": "O 95%; stretches Cr–O"}], "bulk_modulus_GPa": 66, "percent_change_of_axes_for_1_percent_of_volume": {"a": 0.18, "b": 0.38, "c": 0.45}}, "structure": {"cell": {"a": 7.637, "b": 5.9, "c": 10.526}, "sites": [["Ba", "4c", 0.0059, 0.25, 0.1961], ["Ba", "4c", 0.3494, 0.25, 0.9262], ["Cr", "4c", 0.2816, 0.25, 0.5783], ["O", "4c", 0.0107, 0.25, 0.9197], ["O", "4c", 0.1888, 0.25, 0.4217], ["O", "8d", 0.1915, 0.0046, 0.648]], "relaxed_in": "r²SCAN+U (U = 1 eV on Cr)", "starting_structure": "a calculated one from the Materials Project"}, "ground_state": {"method": "r²SCAN+U", "program": "dft", "energy_above_hull_meV_per_atom": 0, "magnetic_order": "ferrimagnetic", "kind_of_order_is_decided_in_this_method": false}, "notes_on_the_results": {"notes": ["The lowest frequency is too near zero to tell whether the crystal would distort, since for such a vibration a real one under 23 cm⁻¹ can't be told from an imaginary one.", "Its harmonic spectrum, by frozen waves, leaves it unsettled whether any mode is imaginary. The lowest came out at 9i cm⁻¹ at q = (0, 0, 1/3).", "The remaining notes are on the crystal's structure and ground state.", "The magnetic order is undecided, since the lowest states are too close to rank with confidence.", "The gap depends on the order: in r²SCAN+U and on the same k-points, another state, with opposed spins and no net moment, has a gap that is 0.08 eV wider."]}, "run_times": {"this_property": ["r²SCAN+U relaxation in a fixed cell, 7 runs (28 atoms, 80 k-points, spin-polarised): from 1.7 min (3 steps) to 2.8 min (5 steps) on 16 vCPUs (AMD EPYC), summing to 16 min.", "r²SCAN+U finite-difference Γ-point phonons with their ground state, 3 runs (28 atoms, 36 k-points, spin-polarised): 19 to 75 min each on 16 vCPUs, summing to 2.3 h.", "Together these used 41 vCPU-hours."]}}